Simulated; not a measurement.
{"formula": "C13H10BrNO2", "space_group": "P-1", "property": "effective masses", "method": {"name": "r²SCAN+rVV10 without spin–orbit coupling or phonons, as the bare bands' conductivity masses, averaged over each edge's carriers at 300 K", "program": "The DFT code and BoltzTraP2 26.3.1"}, "notes": ["A carrier's mass is the harmonic mean over directions.", "The distance to the next band is the least at one k-point, among the states within 0.1 eV of the edge.", "Values are capped at 50 mₑ. A heavier mass is only rough, and the interpolation's noise can make it far too light.", "Coordinates of k are in the reciprocal axes of the conventional cell.", "The remaining notes are on the crystal's structure and ground state.", "In a crystal of molecules, the gap in r²SCAN+rVV10 was typically 35 to 45% narrower than by G₀W₀ in our tests."], "structure": {"cell": {"a": 3.767, "b": 11.147, "c": 13.233, "alpha": 90.78, "beta": 90.58, "gamma": 98.86}, "sites": [["C", "2i", 0.0168, 0.0137, 0.2119], ["C", "2i", 0.0422, 0.4724, 0.7901], ["C", "2i", 0.0587, 0.9212, 0.28], ["C", "2i", 0.0788, 0.2017, 0.7465], ["C", "2i", 0.1126, 0.4183, 0.698], ["C", "2i", 0.1064, 0.5977, 0.7992], ["C", "2i", 0.1586, 0.0111, 0.8795], ["C", "2i", 0.2377, 0.4921, 0.6172], ["C", "2i", 0.2392, 0.6724, 0.721], ["C", "2i", 0.246, 0.9544, 0.3755], ["C", "2i", 0.2603, 0.2245, 0.8399], ["C", "2i", 0.299, 0.1312, 0.9044], ["C", "2i", 0.3006, 0.6174, 0.6291], ["H", "2i", 0.0493, 0.7366, 0.3888], ["H", "2i", 0.0676, 0.5817, 0.1472], ["H", "2i", 0.127, 0.1061, 0.2329], ["H", "2i", 0.1874, 0.9384, 0.9307], ["H", "2i", 0.2844, 0.4497, 0.5454], ["H", "2i", 0.2924, 0.77, 0.7303], ["H", "2i", 0.3782, 0.3164, 0.8603], ["H", "2i", 0.4436, 0.1527, 0.9752], ["H", "2i", 0.504, 0.0849, 0.4549], ["H", "2i", 0.4026, 0.6741, 0.5666], ["O", "2i", 0.2826, 0.8798, 0.443], ["O", "2i", 0.3763, 0.0704, 0.3873], ["N", "2i", 0.043, 0.293, 0.6809], ["Br", "2i", 0.0085, 0.3309, 0.0763]], "relaxed_in": "r²SCAN+rVV10", "starting_structure": "a measured one from the Crystallography Open Database"}, "values": {"electron_mass_mₑ": 5.6, "electron_masses_by_direction_mₑ": {"at 19° from the normal to the ab plane": 2.8, "at 14° from a": 8.8, "at 16° from the normal to the ac plane": 15}, "electron_density_of_states_mass_mₑ": 5.2, "effective_density_of_conduction_states_at_300_K_per_cm3": 3e+20, "conduction_bottom_at": "zone-boundary point k = (−0.5, 0.5, 0.5)", "distance_to_the_next_conduction_band_eV": 0.01, "hole_mass_mₑ": 4.6, "hole_masses_by_direction_mₑ": {"along a": 1.6, "at 10° from [11−1]": 45, "at 7° from [011]": "over 50"}, "hole_density_of_states_mass_mₑ": 5.0, "effective_density_of_valence_states_at_300_K_per_cm3": 2.8e+20, "valence_top_at": "zone-boundary point k = (0, 0.5, −0.5)", "distance_to_the_next_valence_band_eV": 0.04}, "ground_state": {"method": "r²SCAN+rVV10", "program": "dft", "energy_above_hull_meV_per_atom": 234, "magnetic_order": "none"}, "notes_on_the_results": {"notes": ["Holes, whose edge lies at the zone-boundary point k = (0, 0.5, −0.5): 1.60 mₑ along a, 45.4 at 10° from [11−1] and 94 at 7° from [011], with a harmonic mean of 4.56. Their density-of-states mass, with all bands and valleys, is 5.03 mₑ. At the edge's own wavevector, the next band lies 0.09 eV lower. Among the states within 0.1 eV of the edge, that vertical distance falls to about 0.04 eV."], "on_the_method": {"known_error": "We have no test on crystals of molecules or on bands as narrow as its electrons' and holes', whose masses depend strongly on the functional, and whose real carriers often hop as small polarons."}}, "run_times": {"this_property": ["r²SCAN+rVV10 single point with band energies, 5 runs (54 atoms, 20 k-points): from 19 s (bands at 266 k-points) to 83 s (bands at 320 k-points) on 16 vCPUs, summing to 4.2 min.", "BoltzTraP2, band interpolation and Boltzmann transport (54 atoms, 4 bands, 575 irreducible k-points): 4 s on 4 vCPUs (AMD EPYC).", "Together these used 67 vCPU-minutes."]}}